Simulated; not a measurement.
{"material": "Ag₃Sb on Cd₂SeTe(110)", "family": "metallic compounds on III–V and II–VI semiconductors", "design": {"semiconductor": "Cd2SeTe", "face": "(110)", "contact": "Ag3Sb"}, "name": "Ag₃Sb on Cd₂SeTe(110)", "semiconductor": "Cd2SeTe", "semiconductor_face": "(110)", "contact": "Ag3Sb", "contact_structure": "relaxed from COD 1510041", "contact_space_group": "Pmmn", "spin": "none, so any magnetic order is left out", "terminating_element": null, "segregated_element": null, "method": "Periodic cells of alternating semiconductor and contact, each with two interfaces and its own orientation of the contact, which takes the strain. The learned potential PET-MAD chose each cell's endings and arrangement. Our DFT code then relaxed all but the semiconductor's middle in r²SCAN (PAW, 480 eV). A barrier joins r²SCAN's Fermi level to the bulk's HSE06 band edges through the electrostatic potential in that middle, with spin–orbit coupling in the valence edge. It and the interface energy are means of the cell's two interfaces. The interface energy is against the bulk semiconductor and the strained contact, whose strain energy is the learned potential's, at the chemical potentials given, which are in the middle of any range that is left free, and against the pure element for any added atoms. That with no reservoir has each cell at the potentials that favour it least, of those that the two crystals allow with the difference between the two mixed elements held as given. A relaxation has settled once its forces are under 0.12 eV/Å and the next step promises under 0.03 eV, or once they are under 0.35 eV/Å and two steps have gained under 0.03 eV.", "check_against_measurements": {"summary": "This method failed its comparison with measurements on such contacts. Against 47 published barriers of cleanly laid contacts on III–V crystals, nearly all pure metals and two on an antimony-covered face, it was 0.30 eV off (root mean square), and 0.19 eV too low on average. The difference between two contacts on one crystal was 0.22 eV off, which is worse than the 0.17 eV of predicting none, though the difference between two semiconductors under one metal did beat that. These compounds, the ordered alloys and interface energies are unchecked. So these values are this method's, and aren't known to be a real contact's.", "properties": {}}, "notes": ["every interface is clean and at 0 K; the search lets the outer 3 to 4 Å of each crystal mix, which for a reactive metal can take up most or all of the contact, as that may be only 11 Å thick", "the search is short and can miss the lowest arrangement, and the barriers have no image lowering or band bending", "the k-mesh is shifted to leave out the zone's centre, so states at a band's very edge aren't sampled; a negative barrier means that the Fermi level lies in the band, and its size is rough", "VASP supplied the band edges' small steps from the k-mesh to the true extrema, and the spin–orbit shift", "the two mixed elements' chemical potentials differ as the energies of formation of CdSe and CdTe do, or as nearly as the contact allows", "Cd₂SeTe is an ordered crystal, which stands for the alloy with equal parts", "a parent compound's calculated gap is 0.2 to 0.4 eV too narrow, so this crystal's is probably narrower than the real alloy's", "the comparison with measurements above has no II–VI crystal; in a separate one, electron barriers on ZnS, ZnTe and CdTe were nearly 0.4 eV too low"], "caution": "Some of these results are doubtful; see the notes after them.", "electron_barrier_eV": 0.06, "hole_barrier_eV": 1.04, "hse06_band_gap_eV": 1.1, "interface_energy_J_per_m2": 0.52, "interface_energy_with_no_reservoir_J_per_m2": 0.53, "values_are": "means over the cells", "cells_without_a_result": 0, "barrier_standard_error_eV": 0.09, "barrier_standard_error_is": "from these cells' scatter", "chemical_potentials_against_the_elements_eV": {"Cd": -0.55, "Se": -0.95, "Te": -0.55, "Ag": 0.04, "Sb": 0.04}, "cells": [{"contact_face": "(001)", "contact_strains_percent": [0.9, -3.8], "area_angstrom2": 113.9, "formula": "Ag73Cd51Sb24Se24Te28", "electron_barrier_eV": 0.05, "hole_barrier_eV": 1.05, "interface_energy_J_per_m2": 0.5, "rough_electron_barriers_at_the_semiconductors_upper_and_lower_faces_from_the_field_in_its_middle_eV": [0.1, 0.0], "k_mesh": [4, 2, 1], "largest_force_eV_per_angstrom": 0.081, "relaxation_settled": true, "thickest_mixed_layer_angstrom": 0.0, "contact_atoms": 97, "contact_atoms_over_3.6_angstrom_from_the_semiconductors": 66, "structure_from_the_learned_potential": {"lattice_angstrom": [[4.501, 6.324, 0.0], [-13.502, 6.324, 0.0], [-5.559, 4.745, 45.922]], "species": ["Ag", "Ag", "Ag", "Ag", "Ag", "Ag", "Ag", "Ag", "Ag", "Ag", "Ag", "Ag", "Ag", "Ag", "Ag", "Ag", "Ag", "Ag", "Ag", "Sb", "Sb", "Ag", "Sb", "Sb", "Te", "Cd", "Te", "Te", "Cd", "Cd", "Cd", "Te", "Se", "Cd", "Cd", "Cd", "Se", "Cd", "Se", "Se", "Te", "Cd", "Te", "Cd", "Te", "Te", "Cd", "Cd", "Se", "Cd", "Se", "Cd", "Se", "Cd", "Se", "Cd", "Cd", "Te", "Cd", "Te", "Cd", "Te", "Cd", "Te", "Se", "Cd", "Se", "Cd", "Se", "Cd", "Se", "Cd", "Cd", "Te", "Cd", "Te", "Cd", "Te", "Cd", "Te", "Se", "Cd", "Se", "Cd", "Se", "Cd", "Se", "Cd", "Cd", "Te", "Cd", "Te", "Cd", "Te", "Cd", "Te", "Se", "Cd", "Se", "Cd", "Se", "Cd", "Se", "Cd", "Cd", "Cd", "Te", "Cd", "Te", "Te", "Cd", "Te", "Se", "Se", "Se", "Cd", "Cd", "Cd", "Cd", "Se", "Te", "Cd", "Cd", "Cd", "Te", "Te", "Ag", "Te", "Sb", "Sb", "Ag", "Sb", "Sb", "Ag", "Ag", "Ag", "Ag", "Ag", "Ag", "Ag", "Ag", "Ag", "Ag", "Ag", "Ag", "Ag", "Ag", "Ag", "Ag", "Ag", "Ag", "Ag", "Ag", "Ag", "Ag", "Ag", "Sb", "Sb", "Sb", "Sb", "Sb", "Sb", "Sb", "Sb", "Ag", "Ag", "Ag", "Ag", "Ag", "Ag", "Ag", "Ag", "Ag", "Ag", "Ag", "Ag", "Ag", "Ag", "Ag", "Ag", "Ag", "Ag", "Ag", "Ag", "Ag", "Ag", "Ag", "Ag", "Sb", "Sb", "Sb", "Sb", "Sb", "Sb", "Sb", "Sb", "Ag", "Ag", "Ag", "Ag"], "cartesian_positions_angstrom": [[-9.661, 8.989, -18.533], [-5.81, 4.947, -18.506], [0.97, 1.797, -18.465], [-1.852, 0.957, -18.417], [-3.029, 5.733, -18.423], [-8.631, 4.188, -18.448], [-0.187, 6.509, -18.325], [-6.885, 9.74, -18.329], [-2.514, 3.287, -16.775], [-9.19, 6.595, -16.83], [-11.965, 5.762, -16.703], [0.493, 4.141, -16.699], [-6.359, 7.368, -16.699], [-3.606, 8.125, -16.67], [-5.254, 2.508, -16.617], [3.272, 4.982, -16.493], [-7.201, 4.6, -15.97], [-1.668, 5.961, -15.908], [-0.421, 1.383, -15.873], [-4.507, 5.3, -15.894], [-11.028, 8.512, -15.844], [-8.256, 9.406, -15.702], [1.231, 6.84, -15.746], [-5.4, 10.307, -15.695], [-1.334, 3.477, -14.115], [-8.83, 11.78, -14.029], [-2.217, 8.145, -13.689], [-7.127, 7.749, -13.593], [-9.178, 5.797, -13.406], [-0.194, 6.089, -13.318], [-4.539, 6.549, -13.262], [-11.432, 7.559, -13.15], [-9.059, 11.028, -11.398], [-2.162, 3.507, -11.357], [-6.928, 9.402, -11.276], [-6.681, 3.282, -11.25], [-4.496, 4.848, -11.21], [2.234, 3.272, -11.173], [-9.096, 4.462, -11.124], [0.15, 4.92, -10.987], [-2.181, 1.713, -9.162], [-9.029, 12.53, -9.104], [-2.239, 7.93, -8.995], [-9.044, 6.078, -8.98], [-6.828, 7.81, -8.979], [-11.244, 7.839, -8.985], [-4.495, 6.246, -8.904], [0.082, 6.393, -8.775], [-9.043, 4.687, -6.71], [-6.813, 9.569, -6.76], [-4.48, 4.713, -6.728], [-6.761, 3.279, -6.728], [-9.024, 11.1, -6.814], [2.281, 3.247, -6.748], [0.039, 4.735, -6.712], [-2.208, 3.248, -6.775], [-9.002, 6.213, -4.5], [-6.751, 7.905, -4.5], [-4.501, 6.213, -4.5], [-2.25, 7.905, -4.5], [-9.002, 12.537, -4.5], [-11.252, 7.905, -4.5], [0.0, 6.213, -4.5], [-2.25, 1.58, -4.5], [-9.002, 4.744, -2.25], [-6.751, 9.598, -2.25], [-4.501, 4.744, -2.25], [-6.751, 3.273, -2.25], [-9.002, 11.068, -2.25], [2.25, 3.273, -2.25], [0.0, 4.744, -2.25], [-2.25, 3.273, -2.25], [-9.002, 6.213, 0.0], [-6.751, 7.905, 0.0], [-4.501, 6.213, 0.0], [-2.25, 7.905, 0.0], [-9.002, 12.537, 0.0], [-11.252, 7.905, 0.0], [0.0, 6.213, 0.0], [-2.25, 1.58, 0.0], [-9.002, 4.744, 2.25], [-6.751, 9.598, 2.25], [-4.501, 4.744, 2.25], [-6.751, 3.273, 2.25], [-9.002, 11.068, 2.25], [2.25, 3.273, 2.25], [0.0, 4.744, 2.25], [-2.25, 3.273, 2.25], [-9.002, 6.213, 4.5], [-6.751, 7.905, 4.5], [-4.501, 6.213, 4.5], [-2.25, 7.905, 4.5], [-9.002, 12.537, 4.5], [-11.252, 7.905, 4.5], [0.0, 6.213, 4.5], [-2.25, 1.58, 4.5], [-9.028, 4.772, 6.808], [-6.718, 9.559, 6.763], [-4.544, 4.684, 6.703], [-6.818, 3.241, 6.769], [-8.958, 11.056, 6.705], [2.296, 3.248, 6.78], [0.024, 4.713, 6.724], [-2.259, 3.281, 6.733], [-13.406, 6.401, 8.758], [0.002, 6.263, 8.888], [-6.768, 7.832, 8.998], [-4.557, 6.095, 8.962], [-2.333, 7.815, 8.989], [-2.23, 1.607, 8.996], [-9.035, 6.158, 9.132], [-11.166, 8.035, 9.158], [-8.826, 11.241, 10.959], [-4.606, 4.463, 11.098], [0.016, 4.859, 11.19], [-6.732, 9.578, 11.204], [-2.182, 3.316, 11.232], [-2.464, 9.438, 11.275], [2.356, 3.537, 11.32], [-9.07, 4.72, 11.418], [-7.042, 7.532, 13.17], [-0.031, 6.571, 13.231], [4.357, 6.12, 13.267], [-4.743, 5.844, 13.341], [-2.633, 7.73, 13.57], [-2.197, 1.832, 13.662], [-8.839, 5.47, 14.031], [-10.321, 9.847, 14.088], [-5.373, 4.002, 15.644], [-12.184, 6.839, 15.676], [-3.714, 9.433, 15.659], [-6.45, 8.567, 15.786], [0.044, 5.297, 15.855], [-9.367, 7.717, 15.787], [2.89, 5.976, 15.846], [-2.655, 4.595, 15.906], [-0.679, 2.502, 16.554], [-10.181, 4.999, 16.54], [-3.549, 1.819, 16.604], [-1.806, 7.378, 16.627], [-7.419, 5.782, 16.634], [-8.459, 10.476, 16.641], [-4.641, 6.611, 16.767], [2.052, 3.293, 16.752], [-6.831, 3.428, 18.263], [-0.109, 0.192, 18.257], [-7.966, 8.139, 18.371], [1.538, 5.739, 18.365], [-4.08, 4.196, 18.381], [-10.78, 7.304, 18.386], [-1.256, 4.948, 18.443], [-5.103, 8.998, 18.513], [-6.028, 6.192, 19.343], [-7.13, 10.9, 19.251], [0.724, 2.937, 19.314], [-0.394, 7.766, 19.259], [-8.812, 5.379, 19.332], [-9.956, 10.081, 19.296], [-2.085, 2.174, 19.251], [-3.179, 7.01, 19.314], [-6.605, 8.534, 21.197], [-12.221, 6.91, 21.141], [0.166, 5.36, 21.159], [-5.458, 3.801, 21.138], [-9.412, 7.733, 21.205], [2.974, 6.155, 21.138], [-2.646, 4.56, 21.149], [-3.769, 9.329, 21.224], [-7.441, 5.76, 22.12], [-8.562, 10.507, 22.1], [-0.67, 2.586, 22.081], [-1.791, 7.353, 22.075], [-4.623, 6.552, 22.085], [-10.251, 4.964, 22.11], [2.126, 3.374, 22.087], [-3.485, 1.814, 22.056], [-8.012, 8.117, 23.81], [-0.125, 0.218, 23.781], [-1.245, 4.965, 23.754], [-6.866, 3.392, 23.788], [-5.192, 8.925, 23.805], [-10.816, 7.321, 23.786], [1.577, 5.766, 23.756], [-4.055, 4.183, 23.752], [-6.029, 6.154, 24.685], [-7.162, 10.895, 24.734], [0.726, 2.976, 24.698], [-0.381, 7.749, 24.651], [-8.849, 5.33, 24.752], [-9.974, 10.098, 24.703], [-2.077, 2.212, 24.708], [-3.208, 6.956, 24.68], [-6.583, 8.494, 26.592], [-12.207, 6.919, 26.604], [0.204, 5.424, 26.54], [-5.434, 3.786, 26.561], [-9.397, 7.677, 26.573], [2.988, 6.184, 26.591], [-2.638, 4.6, 26.505], [-3.746, 9.309, 26.64]]}, "structure_relaxed_in_r2scan": {"lattice_angstrom": [[4.501, 6.324, 0.0], [-13.502, 6.324, 0.0], [-5.56, 4.764, 45.97]], "species": ["Ag", "Ag", "Ag", "Ag", "Ag", "Ag", "Ag", "Ag", "Ag", "Ag", "Ag", "Ag", "Ag", "Ag", "Ag", "Ag", "Ag", "Ag", "Ag", "Sb", "Sb", "Ag", "Sb", "Sb", "Te", "Cd", "Te", "Te", "Cd", "Cd", "Cd", "Te", "Se", "Cd", "Cd", "Cd", "Se", "Cd", "Se", "Se", "Te", "Cd", "Te", "Cd", "Te", "Te", "Cd", "Cd", "Se", "Cd", "Se", "Cd", "Se", "Cd", "Se", "Cd", "Cd", "Te", "Cd", "Te", "Cd", "Te", "Cd", "Te", "Se", "Cd", "Se", "Cd", "Se", "Cd", "Se", "Cd", "Cd", "Te", "Cd", "Te", "Cd", "Te", "Cd", "Te", "Se", "Cd", "Se", "Cd", "Se", "Cd", "Se", "Cd", "Cd", "Te", "Cd", "Te", "Cd", "Te", "Cd", "Te", "Se", "Cd", "Se", "Cd", "Se", "Cd", "Se", "Cd", "Cd", "Cd", "Te", "Cd", "Te", "Te", "Cd", "Te", "Se", "Se", "Se", "Cd", "Cd", "Cd", "Cd", "Se", "Te", "Cd", "Cd", "Cd", "Te", "Te", "Ag", "Te", "Sb", "Sb", "Ag", "Sb", "Sb", "Ag", "Ag", "Ag", "Ag", "Ag", "Ag", "Ag", "Ag", "Ag", "Ag", "Ag", "Ag", "Ag", "Ag", "Ag", "Ag", "Ag", "Ag", "Ag", "Ag", "Ag", "Ag", "Ag", "Sb", "Sb", "Sb", "Sb", "Sb", "Sb", "Sb", "Sb", "Ag", "Ag", "Ag", "Ag", "Ag", "Ag", "Ag", "Ag", "Ag", "Ag", "Ag", "Ag", "Ag", "Ag", "Ag", "Ag", "Ag", "Ag", "Ag", "Ag", "Ag", "Ag", "Ag", "Ag", "Sb", "Sb", "Sb", "Sb", "Sb", "Sb", "Sb", "Sb", "Ag", "Ag", "Ag", "Ag"], "cartesian_positions_angstrom": [[-9.648, 8.964, -18.485], [-5.808, 4.94, -18.539], [0.95, 1.75, -18.448], [-1.869, 0.926, -18.403], [-3.034, 5.719, -18.419], [-8.625, 4.196, -18.475], [-0.211, 6.494, -18.353], [-6.881, 9.743, -18.323], [-2.528, 3.265, -16.754], [-9.217, 6.6, -16.858], [-11.975, 5.728, -16.7], [0.495, 4.131, -16.755], [-6.358, 7.355, -16.741], [-3.608, 8.127, -16.705], [-5.274, 2.504, -16.666], [3.263, 4.965, -16.46], [-7.197, 4.614, -16.018], [-1.66, 5.965, -15.927], [-0.43, 1.346, -15.866], [-4.51, 5.297, -15.894], [-11.075, 8.503, -15.859], [-8.259, 9.358, -15.701], [1.171, 6.835, -15.784], [-5.355, 10.301, -15.705], [-1.278, 3.46, -14.096], [-8.773, 11.748, -14.044], [-2.219, 8.139, -13.665], [-7.104, 7.722, -13.546], [-9.18, 5.792, -13.401], [-0.205, 6.092, -13.311], [-4.523, 6.517, -13.258], [-11.412, 7.578, -13.133], [-9.038, 11.07, -11.361], [-2.161, 3.52, -11.372], [-6.945, 9.404, -11.274], [-6.696, 3.3, -11.258], [-4.498, 4.84, -11.182], [2.257, 3.309, -11.176], [-9.113, 4.47, -11.101], [0.15, 4.926, -10.962], [-2.182, 1.734, -9.153], [-9.026, 12.55, -9.099], [-2.238, 7.946, -8.984], [-9.05, 6.095, -8.988], [-6.824, 7.82, -8.96], [-11.243, 7.866, -8.984], [-4.489, 6.249, -8.906], [0.085, 6.4, -8.77], [-9.047, 4.7, -6.707], [-6.815, 9.582, -6.765], [-4.481, 4.719, -6.721], [-6.767, 3.295, -6.735], [-9.022, 11.111, -6.806], [2.282, 3.26, -6.754], [0.039, 4.741, -6.703], [-2.21, 3.263, -6.782], [-9.002, 6.213, -4.5], [-6.751, 7.905, -4.5], [-4.501, 6.213, -4.5], [-2.25, 7.905, -4.5], [-9.002, 12.537, -4.5], [-11.252, 7.905, -4.5], [0.0, 6.213, -4.5], [-2.25, 1.58, -4.5], [-9.002, 4.744, -2.25], [-6.751, 9.598, -2.25], [-4.501, 4.744, -2.25], [-6.751, 3.273, -2.25], [-9.002, 11.068, -2.25], [2.25, 3.273, -2.25], [0.0, 4.744, -2.25], [-2.25, 3.273, -2.25], [-9.002, 6.213, 0.0], [-6.751, 7.905, 0.0], [-4.501, 6.213, 0.0], [-2.25, 7.905, 0.0], [-9.002, 12.537, 0.0], [-11.252, 7.905, 0.0], [0.0, 6.213, 0.0], [-2.25, 1.58, 0.0], [-9.002, 4.744, 2.25], [-6.751, 9.598, 2.25], [-4.501, 4.744, 2.25], [-6.751, 3.273, 2.25], [-9.002, 11.068, 2.25], [2.25, 3.273, 2.25], [0.0, 4.744, 2.25], [-2.25, 3.273, 2.25], [-9.002, 6.213, 4.5], [-6.751, 7.905, 4.5], [-4.501, 6.213, 4.5], [-2.25, 7.905, 4.5], [-9.002, 12.537, 4.5], [-11.252, 7.905, 4.5], [0.0, 6.213, 4.5], [-2.25, 1.58, 4.5], [-9.024, 4.782, 6.802], [-6.717, 9.574, 6.768], [-4.548, 4.694, 6.698], [-6.82, 3.253, 6.772], [-8.957, 11.062, 6.695], [2.299, 3.261, 6.786], [0.025, 4.717, 6.715], [-2.265, 3.298, 6.735], [-13.406, 6.408, 8.755], [0.011, 6.262, 8.888], [-6.762, 7.858, 8.996], [-4.562, 6.106, 8.969], [-2.328, 7.82, 8.971], [-2.231, 1.622, 8.981], [-9.025, 6.174, 9.131], [-11.163, 8.047, 9.148], [-8.822, 11.248, 10.936], [-4.622, 4.466, 11.077], [0.022, 4.843, 11.161], [-6.706, 9.616, 11.207], [-2.196, 3.333, 11.232], [-2.478, 9.43, 11.278], [2.367, 3.541, 11.335], [-9.045, 4.757, 11.404], [-6.997, 7.576, 13.163], [-0.005, 6.535, 13.214], [4.341, 6.135, 13.254], [-4.739, 5.847, 13.327], [-2.6, 7.695, 13.528], [-2.201, 1.834, 13.632], [-8.748, 5.433, 14.053], [-10.254, 9.846, 14.07], [-5.346, 4.01, 15.65], [-12.262, 6.846, 15.732], [-3.713, 9.405, 15.647], [-6.482, 8.571, 15.81], [0.043, 5.303, 15.851], [-9.375, 7.677, 15.757], [2.889, 5.992, 15.871], [-2.66, 4.617, 15.939], [-0.717, 2.51, 16.595], [-10.191, 4.994, 16.475], [-3.565, 1.822, 16.628], [-1.821, 7.374, 16.649], [-7.444, 5.761, 16.629], [-8.47, 10.468, 16.686], [-4.678, 6.617, 16.802], [2.028, 3.278, 16.704], [-6.831, 3.45, 18.249], [-0.144, 0.18, 18.288], [-7.987, 8.104, 18.342], [1.527, 5.724, 18.36], [-4.083, 4.21, 18.396], [-10.794, 7.283, 18.342], [-1.261, 4.951, 18.45], [-5.098, 8.983, 18.459], [-6.043, 6.182, 19.349], [-7.123, 10.884, 19.222], [0.719, 2.92, 19.305], [-0.393, 7.768, 19.268], [-8.849, 5.348, 19.324], [-9.975, 10.048, 19.258], [-2.098, 2.194, 19.258], [-3.165, 7.051, 19.293], [-6.625, 8.506, 21.233], [-12.227, 6.897, 21.163], [0.174, 5.371, 21.159], [-5.448, 3.808, 21.176], [-9.416, 7.733, 21.201], [2.972, 6.145, 21.137], [-2.645, 4.567, 21.157], [-3.775, 9.319, 21.213], [-7.439, 5.743, 22.147], [-8.562, 10.491, 22.127], [-0.666, 2.584, 22.103], [-1.791, 7.343, 22.117], [-4.633, 6.549, 22.128], [-10.254, 4.956, 22.13], [2.118, 3.371, 22.103], [-3.494, 1.821, 22.1], [-8.018, 8.112, 23.818], [-0.133, 0.212, 23.764], [-1.246, 4.971, 23.748], [-6.87, 3.398, 23.794], [-5.188, 8.907, 23.792], [-10.81, 7.31, 23.779], [1.579, 5.759, 23.75], [-4.042, 4.179, 23.768], [-6.033, 6.153, 24.721], [-7.17, 10.883, 24.752], [0.728, 2.979, 24.703], [-0.38, 7.741, 24.696], [-8.87, 5.316, 24.763], [-9.976, 10.089, 24.733], [-2.06, 2.227, 24.709], [-3.208, 6.964, 24.68], [-6.601, 8.466, 26.671], [-12.217, 6.926, 26.648], [0.219, 5.462, 26.586], [-5.458, 3.771, 26.618], [-9.399, 7.666, 26.6], [2.996, 6.19, 26.601], [-2.647, 4.6, 26.544], [-3.745, 9.298, 26.678]]}}, {"contact_face": "(110)", "contact_strains_percent": [3.5, 0.3], "area_angstrom2": 85.4, "formula": "Ag38Cd33Sb12Se18Te15", "electron_barrier_eV": -0.09, "hole_barrier_eV": 1.18, "interface_energy_J_per_m2": 0.5, "rough_electron_barriers_at_the_semiconductors_upper_and_lower_faces_from_the_field_in_its_middle_eV": [0.08, -0.25], "k_mesh": [4, 2, 1], "largest_force_eV_per_angstrom": 0.071, "relaxation_settled": true, "thickest_mixed_layer_angstrom": 0.0, "contact_atoms": 50, "contact_atoms_over_3.6_angstrom_from_the_semiconductors": 30, "structure_from_the_learned_potential": {"lattice_angstrom": [[4.501, 6.324, 0.0], [-9.002, 6.324, 0.0], [-0.563, 3.756, 36.519]], "species": ["Ag", "Ag", "Ag", "Ag", "Sb", "Sb", "Sb", "Sb", "Ag", "Ag", "Ag", "Ag", "Ag", "Ag", "Ag", "Cd", "Cd", "Cd", "Se", "Se", "Se", "Te", "Te", "Te", "Cd", "Cd", "Cd", "Se", "Cd", "Se", "Cd", "Se", "Cd", "Cd", "Te", "Cd", "Te", "Cd", "Te", "Se", "Cd", "Se", "Cd", "Se", "Cd", "Cd", "Te", "Cd", "Te", "Cd", "Te", "Se", "Cd", "Se", "Cd", "Se", "Cd", "Cd", "Te", "Cd", "Te", "Cd", "Te", "Se", "Cd", "Se", "Cd", "Se", "Cd", "Cd", "Cd", "Cd", "Te", "Te", "Te", "Se", "Se", "Se", "Cd", "Cd", "Cd", "Ag", "Ag", "Ag", "Ag", "Ag", "Ag", "Sb", "Ag", "Sb", "Sb", "Sb", "Ag", "Ag", "Ag", "Ag", "Ag", "Ag", "Ag", "Ag", "Ag", "Ag", "Ag", "Ag", "Sb", "Sb", "Sb", "Sb", "Ag", "Ag", "Ag", "Ag", "Ag", "Ag", "Ag", "Ag"], "cartesian_positions_angstrom": [[-3.399, 5.01, -15.389], [0.345, 7.216, -15.46], [-4.221, 10.449, -15.388], [0.98, 1.898, -15.295], [1.963, 4.512, -14.424], [-6.447, 5.742, -14.491], [-1.919, 2.515, -14.165], [-2.578, 7.994, -14.214], [-5.524, 8.489, -13.749], [-1.246, 5.456, -13.612], [-0.219, 9.479, -13.626], [4.161, 6.343, -13.492], [-4.041, 6.155, -12.75], [1.104, 6.908, -12.683], [-6.924, 6.888, -11.908], [2.26, 3.496, -11.525], [-2.406, 9.368, -11.548], [-2.182, 3.263, -11.34], [-4.387, 11.199, -11.221], [0.023, 4.945, -11.137], [-4.568, 4.468, -10.896], [-6.736, 7.962, -9.18], [-2.312, 7.914, -9.092], [-2.184, 1.596, -9.048], [-4.466, 12.52, -8.895], [-4.516, 6.21, -8.838], [-0.011, 6.336, -8.854], [-4.517, 4.685, -6.683], [-2.261, 9.535, -6.784], [-4.498, 11.024, -6.718], [2.24, 3.255, -6.766], [0.004, 4.737, -6.735], [-2.24, 3.251, -6.76], [-4.501, 6.213, -4.5], [-2.25, 7.905, -4.5], [-4.501, 12.537, -4.5], [-6.751, 7.905, -4.5], [0.0, 6.213, -4.5], [2.25, 7.905, -4.5], [-4.501, 4.744, -2.25], [-2.25, 9.598, -2.25], [-4.501, 11.068, -2.25], [2.25, 3.273, -2.25], [0.0, 4.744, -2.25], [-2.25, 3.273, -2.25], [-4.501, 6.213, 0.0], [-2.25, 7.905, 0.0], [-4.501, 12.537, 0.0], [-6.751, 7.905, 0.0], [0.0, 6.213, 0.0], [2.25, 7.905, 0.0], [-4.501, 4.744, 2.25], [-2.25, 9.598, 2.25], [-4.501, 11.068, 2.25], [2.25, 3.273, 2.25], [0.0, 4.744, 2.25], [-2.25, 3.273, 2.25], [-4.501, 6.213, 4.5], [-2.25, 7.905, 4.5], [-4.501, 12.537, 4.5], [-6.751, 7.905, 4.5], [0.0, 6.213, 4.5], [2.25, 7.905, 4.5], [-4.503, 4.748, 6.75], [-2.231, 9.556, 6.786], [-4.51, 10.999, 6.687], [2.232, 3.208, 6.808], [-0.008, 4.699, 6.697], [-2.274, 3.251, 6.765], [-9.001, 6.219, 8.826], [-0.022, 6.25, 8.847], [-4.471, 6.243, 8.965], [-2.258, 1.561, 9.023], [-6.755, 7.878, 9.105], [-2.24, 7.965, 9.119], [-0.034, 4.674, 10.995], [-4.645, 11.075, 11.091], [-4.454, 4.874, 11.249], [-2.209, 9.852, 11.252], [-2.308, 3.268, 11.253], [2.137, 3.15, 11.456], [4.277, 6.617, 12.969], [0.155, 6.067, 13.183], [-4.173, 9.328, 13.277], [-4.485, 6.314, 13.544], [-0.064, 3.037, 13.796], [-6.76, 7.902, 13.924], [-2.657, 1.915, 13.888], [-2.288, 4.691, 14.052], [-6.957, 5.225, 14.386], [-2.056, 7.602, 14.327], [2.429, 4.33, 14.55], [-4.745, 3.689, 15.229], [-0.714, 0.884, 15.696], [-4.599, 8.169, 15.784], [-0.062, 5.061, 15.822], [-3.898, 10.902, 16.633], [0.943, 7.761, 16.595], [-3.034, 5.83, 16.521], [1.529, 2.55, 16.62], [-5.983, 6.042, 17.125], [-1.375, 3.134, 17.539], [-2.024, 8.535, 17.178], [2.349, 5.295, 17.423], [-4.988, 8.934, 18.448], [-0.57, 5.903, 18.415], [-4.274, 3.861, 18.256], [0.189, 0.645, 18.364], [-2.577, 10.557, 19.296], [1.86, 7.469, 19.362], [-3.385, 6.594, 19.284], [0.956, 3.492, 19.326], [-6.318, 6.954, 20.083], [-1.872, 3.931, 20.31], [-1.044, 8.224, 20.282], [3.355, 4.967, 20.137]]}, "structure_relaxed_in_r2scan": {"lattice_angstrom": [[4.501, 6.324, 0.0], [-9.002, 6.324, 0.0], [-0.633, 3.709, 36.487]], "species": ["Ag", "Ag", "Ag", "Ag", "Sb", "Sb", "Sb", "Sb", "Ag", "Ag", "Ag", "Ag", "Ag", "Ag", "Ag", "Cd", "Cd", "Cd", "Se", "Se", "Se", "Te", "Te", "Te", "Cd", "Cd", "Cd", "Se", "Cd", "Se", "Cd", "Se", "Cd", "Cd", "Te", "Cd", "Te", "Cd", "Te", "Se", "Cd", "Se", "Cd", "Se", "Cd", "Cd", "Te", "Cd", "Te", "Cd", "Te", "Se", "Cd", "Se", "Cd", "Se", "Cd", "Cd", "Te", "Cd", "Te", "Cd", "Te", "Se", "Cd", "Se", "Cd", "Se", "Cd", "Cd", "Cd", "Cd", "Te", "Te", "Te", "Se", "Se", "Se", "Cd", "Cd", "Cd", "Ag", "Ag", "Ag", "Ag", "Ag", "Ag", "Sb", "Ag", "Sb", "Sb", "Sb", "Ag", "Ag", "Ag", "Ag", "Ag", "Ag", "Ag", "Ag", "Ag", "Ag", "Ag", "Ag", "Sb", "Sb", "Sb", "Sb", "Ag", "Ag", "Ag", "Ag", "Ag", "Ag", "Ag", "Ag"], "cartesian_positions_angstrom": [[-3.385, 4.981, -15.391], [0.305, 7.224, -15.449], [-4.215, 10.461, -15.38], [1.058, 1.873, -15.354], [1.982, 4.485, -14.423], [-6.435, 5.704, -14.478], [-1.919, 2.496, -14.169], [-2.63, 8.019, -14.153], [-5.541, 8.472, -13.737], [-1.297, 5.472, -13.596], [-0.207, 9.423, -13.646], [4.187, 6.346, -13.526], [-4.051, 6.12, -12.767], [1.081, 6.889, -12.702], [-6.932, 6.852, -11.897], [2.252, 3.5, -11.55], [-2.375, 9.444, -11.562], [-2.186, 3.238, -11.358], [-4.4, 11.227, -11.188], [0.005, 4.934, -11.125], [-4.545, 4.469, -10.855], [-6.738, 7.975, -9.169], [-2.316, 7.928, -9.105], [-2.188, 1.587, -9.036], [-4.461, 12.522, -8.873], [-4.52, 6.218, -8.838], [-0.023, 6.327, -8.862], [-4.517, 4.692, -6.671], [-2.258, 9.537, -6.805], [-4.492, 11.022, -6.692], [2.238, 3.269, -6.777], [-0.002, 4.74, -6.722], [-2.245, 3.258, -6.777], [-4.501, 6.213, -4.5], [-2.25, 7.905, -4.5], [-4.501, 12.537, -4.5], [-6.751, 7.905, -4.5], [0.0, 6.213, -4.5], [2.25, 7.905, -4.5], [-4.501, 4.744, -2.25], [-2.25, 9.598, -2.25], [-4.501, 11.068, -2.25], [2.25, 3.273, -2.25], [0.0, 4.744, -2.25], [-2.25, 3.273, -2.25], [-4.501, 6.213, 0.0], [-2.25, 7.905, 0.0], [-4.501, 12.537, 0.0], [-6.751, 7.905, 0.0], [0.0, 6.213, 0.0], [2.25, 7.905, 0.0], [-4.501, 4.744, 2.25], [-2.25, 9.598, 2.25], [-4.501, 11.068, 2.25], [2.25, 3.273, 2.25], [0.0, 4.744, 2.25], [-2.25, 3.273, 2.25], [-4.501, 6.213, 4.5], [-2.25, 7.905, 4.5], [-4.501, 12.537, 4.5], [-6.751, 7.905, 4.5], [0.0, 6.213, 4.5], [2.25, 7.905, 4.5], [-4.499, 4.755, 6.737], [-2.229, 9.562, 6.804], [-4.511, 10.993, 6.665], [2.228, 3.216, 6.822], [-0.011, 4.706, 6.681], [-2.273, 3.263, 6.776], [-9.014, 6.203, 8.815], [-0.04, 6.265, 8.833], [-4.46, 6.251, 8.959], [-2.263, 1.565, 9.014], [-6.766, 7.871, 9.096], [-2.243, 8.004, 9.148], [-0.042, 4.678, 10.944], [-4.663, 11.092, 11.062], [-4.431, 4.894, 11.236], [-2.206, 9.903, 11.322], [-2.306, 3.288, 11.251], [2.135, 3.182, 11.445], [4.255, 6.559, 13.033], [0.128, 6.051, 13.168], [-4.151, 9.272, 13.302], [-4.47, 6.332, 13.583], [-0.068, 3.015, 13.802], [-6.736, 7.908, 13.945], [-2.682, 1.91, 13.877], [-2.281, 4.697, 14.059], [-6.98, 5.202, 14.336], [-1.998, 7.614, 14.333], [2.407, 4.348, 14.506], [-4.724, 3.725, 15.271], [-0.706, 0.915, 15.704], [-4.573, 8.135, 15.823], [-0.046, 5.062, 15.816], [-3.871, 10.89, 16.613], [0.979, 7.766, 16.601], [-2.985, 5.834, 16.526], [1.535, 2.581, 16.599], [-5.936, 5.984, 17.148], [-1.342, 3.111, 17.544], [-2.031, 8.543, 17.166], [2.346, 5.298, 17.418], [-5.027, 8.958, 18.444], [-0.568, 5.895, 18.391], [-4.29, 3.838, 18.289], [0.219, 0.644, 18.339], [-2.601, 10.49, 19.274], [1.908, 7.448, 19.337], [-3.455, 6.583, 19.257], [0.948, 3.454, 19.297], [-6.378, 6.925, 20.078], [-1.893, 3.915, 20.272], [-1.108, 8.189, 20.307], [3.341, 4.947, 20.141]]}}, {"contact_face": "(101)", "contact_strains_percent": [5.4, -6.5], "area_angstrom2": 85.4, "formula": "Ag47Cd33Sb16Se18Te15", "electron_barrier_eV": 0.22, "hole_barrier_eV": 0.87, "interface_energy_J_per_m2": 0.55, "k_mesh": [4, 2, 1], "largest_force_eV_per_angstrom": 0.1, "relaxation_settled": true, "thickest_mixed_layer_angstrom": 0.0, "contact_atoms": 63, "contact_atoms_over_3.6_angstrom_from_the_semiconductors": 45, "structure_from_the_learned_potential": {"lattice_angstrom": [[0.0, 6.324, 0.0], [-13.502, 0.0, 0.0], [1.043, -0.917, 39.477]], "species": ["Ag", "Ag", "Ag", "Ag", "Sb", "Sb", "Sb", "Sb", "Ag", "Ag", "Ag", "Ag", "Ag", "Ag", "Cd", "Cd", "Cd", "Se", "Se", "Se", "Te", "Te", "Cd", "Te", "Cd", "Cd", "Se", "Cd", "Se", "Cd", "Se", "Cd", "Cd", "Te", "Cd", "Te", "Cd", "Te", "Se", "Cd", "Se", "Cd", "Se", "Cd", "Cd", "Te", "Cd", "Te", "Cd", "Te", "Se", "Cd", "Se", "Cd", "Se", "Cd", "Cd", "Te", "Cd", "Te", "Cd", "Te", "Se", "Cd", "Se", "Cd", "Se", "Cd", "Cd", "Cd", "Te", "Cd", "Te", "Te", "Se", "Se", "Cd", "Cd", "Se", "Cd", "Ag", "Ag", "Ag", "Sb", "Sb", "Sb", "Ag", "Sb", "Ag", "Ag", "Ag", "Ag", "Ag", "Ag", "Ag", "Ag", "Ag", "Ag", "Ag", "Sb", "Sb", "Sb", "Sb", "Ag", "Ag", "Ag", "Ag", "Ag", "Ag", "Ag", "Ag", "Ag", "Ag", "Ag", "Ag", "Sb", "Sb", "Sb", "Sb", "Ag", "Ag", "Ag", "Ag", "Ag", "Ag", "Ag", "Ag", "Ag", "Ag"], "cartesian_positions_angstrom": [[-8.37, 0.059, -15.238], [-1.517, -0.097, -15.224], [-5.322, 3.246, -14.51], [-12.214, 3.189, -14.494], [-12.205, 6.192, -14.544], [-5.573, 6.271, -14.423], [-1.489, 2.924, -14.426], [-8.035, 2.805, -14.254], [-9.979, 4.714, -13.541], [-3.214, 4.882, -13.394], [-3.496, 1.404, -13.288], [-10.316, 1.491, -13.355], [-0.929, 0.531, -12.552], [-7.813, 0.473, -12.464], [-11.476, 3.338, -11.546], [-6.757, 3.233, -11.544], [-2.129, 3.076, -11.222], [-4.447, 4.515, -11.068], [-0.121, 4.847, -11.06], [-8.922, 4.846, -11.067], [-11.281, 1.693, -9.168], [-6.734, 1.583, -9.167], [-4.53, 6.154, -8.969], [-2.241, 1.474, -8.94], [-9.043, 0.012, -8.842], [-13.421, -0.11, -8.796], [-8.997, 4.725, -6.73], [-11.226, 3.223, -6.789], [-4.532, 4.716, -6.72], [-6.755, 3.201, -6.822], [0.013, 4.671, -6.665], [-2.285, 3.263, -6.758], [-9.002, 6.213, -4.5], [-11.252, 1.58, -4.5], [-4.501, 6.213, -4.5], [-6.751, 1.58, -4.5], [0.0, 6.213, -4.5], [-2.25, 1.58, -4.5], [-9.002, 4.744, -2.25], [-11.252, 3.273, -2.25], [-4.501, 4.744, -2.25], [-6.751, 3.273, -2.25], [0.0, 4.744, -2.25], [-2.25, 3.273, -2.25], [-9.002, 6.213, 0.0], [-11.252, 1.58, 0.0], [-4.501, 6.213, 0.0], [-6.751, 1.58, 0.0], [0.0, 6.213, 0.0], [-2.25, 1.58, 0.0], [-9.002, 4.744, 2.25], [-11.252, 3.273, 2.25], [-4.501, 4.744, 2.25], [-6.751, 3.273, 2.25], [0.0, 4.744, 2.25], [-2.25, 3.273, 2.25], [-9.002, 6.213, 4.5], [-11.252, 1.58, 4.5], [-4.501, 6.213, 4.5], [-6.751, 1.58, 4.5], [0.0, 6.213, 4.5], [-2.25, 1.58, 4.5], [-8.984, 4.723, 6.721], [-11.248, 3.268, 6.754], [-4.518, 4.712, 6.72], [-6.757, 3.206, 6.816], [-0.011, 4.717, 6.722], [-2.256, 3.25, 6.759], [-4.548, 6.26, 8.878], [-8.956, 6.272, 8.896], [-11.282, 1.522, 8.963], [-0.019, 6.161, 8.968], [-2.255, 1.554, 9.011], [-6.745, 1.669, 9.208], [-9.052, 4.795, 11.069], [-4.525, 4.87, 11.155], [-2.29, 3.299, 11.194], [-11.191, 3.246, 11.148], [-13.479, 4.642, 11.183], [-6.787, 3.386, 11.593], [-5.522, 0.767, 12.496], [-9.92, 5.576, 13.466], [-3.309, 5.424, 13.63], [-3.292, 2.176, 13.705], [-10.168, 2.164, 13.646], [-0.456, 5.447, 13.923], [-7.298, 2.228, 14.137], [-7.102, 5.291, 14.152], [-0.468, 2.126, 14.22], [-11.894, 3.886, 15.079], [-5.005, 3.755, 15.316], [-11.814, 0.53, 15.218], [-5.117, 0.619, 15.43], [-8.983, 0.542, 15.903], [-2.312, 0.621, 16.006], [-9.112, 3.818, 15.799], [-2.189, 3.87, 15.906], [-6.884, 5.25, 17.123], [-0.125, 5.419, 17.158], [-6.91, 2.194, 17.28], [-0.135, 2.178, 17.287], [-10.811, 5.319, 17.681], [-4.004, 5.344, 17.778], [-10.786, 2.195, 17.541], [-4.04, 2.253, 17.743], [-8.685, 0.583, 18.856], [-1.921, 0.642, 18.988], [-8.687, 3.744, 18.915], [-1.883, 3.784, 18.942], [-5.848, 0.578, 19.554], [-12.582, 0.63, 19.6], [-5.852, 3.77, 19.615], [-12.562, 3.756, 19.571], [-3.718, 5.42, 20.876], [-10.447, 5.356, 20.747], [-3.763, 2.206, 20.974], [-10.433, 2.167, 20.906], [-7.598, 5.338, 21.302], [-0.835, 5.314, 21.32], [-7.558, 2.09, 21.368], [-0.883, 2.231, 21.341], [-5.411, 0.663, 22.748], [-12.303, 0.669, 22.6], [-5.545, 3.778, 22.664], [-12.196, 3.742, 22.573], [-2.549, 0.731, 23.275], [-9.51, 0.588, 23.147], [-2.67, 3.867, 23.189], [-9.319, 3.723, 23.126]]}, "structure_relaxed_in_r2scan": {"lattice_angstrom": [[0.0, 6.324, 0.0], [-13.502, 0.0, 0.0], [1.038, -0.919, 39.413]], "species": ["Ag", "Ag", "Ag", "Ag", "Sb", "Sb", "Sb", "Sb", "Ag", "Ag", "Ag", "Ag", "Ag", "Ag", "Cd", "Cd", "Cd", "Se", "Se", "Se", "Te", "Te", "Cd", "Te", "Cd", "Cd", "Se", "Cd", "Se", "Cd", "Se", "Cd", "Cd", "Te", "Cd", "Te", "Cd", "Te", "Se", "Cd", "Se", "Cd", "Se", "Cd", "Cd", "Te", "Cd", "Te", "Cd", "Te", "Se", "Cd", "Se", "Cd", "Se", "Cd", "Cd", "Te", "Cd", "Te", "Cd", "Te", "Se", "Cd", "Se", "Cd", "Se", "Cd", "Cd", "Cd", "Te", "Cd", "Te", "Te", "Se", "Se", "Cd", "Cd", "Se", "Cd", "Ag", "Ag", "Ag", "Sb", "Sb", "Sb", "Ag", "Sb", "Ag", "Ag", "Ag", "Ag", "Ag", "Ag", "Ag", "Ag", "Ag", "Ag", "Ag", "Sb", "Sb", "Sb", "Sb", "Ag", "Ag", "Ag", "Ag", "Ag", "Ag", "Ag", "Ag", "Ag", "Ag", "Ag", "Ag", "Sb", "Sb", "Sb", "Sb", "Ag", "Ag", "Ag", "Ag", "Ag", "Ag", "Ag", "Ag", "Ag", "Ag"], "cartesian_positions_angstrom": [[-8.409, 0.041, -15.208], [-1.538, -0.106, -15.229], [-5.326, 3.246, -14.472], [-12.213, 3.195, -14.469], [-12.25, 6.2, -14.583], [-5.584, 6.26, -14.431], [-1.451, 2.858, -14.402], [-8.026, 2.834, -14.33], [-10.016, 4.699, -13.506], [-3.212, 4.838, -13.407], [-3.488, 1.366, -13.285], [-10.303, 1.493, -13.387], [-0.845, 0.562, -12.567], [-7.789, 0.508, -12.473], [-11.594, 3.245, -11.615], [-6.767, 3.247, -11.579], [-2.103, 3.037, -11.221], [-4.425, 4.468, -11.066], [-0.156, 4.861, -10.996], [-8.882, 4.882, -11.08], [-11.274, 1.703, -9.161], [-6.725, 1.596, -9.171], [-4.532, 6.139, -8.992], [-2.247, 1.467, -8.908], [-9.036, 0.005, -8.854], [-13.414, -0.098, -8.752], [-8.99, 4.73, -6.722], [-11.218, 3.233, -6.795], [-4.534, 4.726, -6.716], [-6.749, 3.213, -6.831], [0.015, 4.661, -6.639], [-2.294, 3.282, -6.758], [-9.002, 6.213, -4.5], [-11.252, 1.58, -4.5], [-4.501, 6.213, -4.5], [-6.751, 1.58, -4.5], [0.0, 6.213, -4.5], [-2.25, 1.58, -4.5], [-9.002, 4.744, -2.25], [-11.252, 3.273, -2.25], [-4.501, 4.744, -2.25], [-6.751, 3.273, -2.25], [0.0, 4.744, -2.25], [-2.25, 3.273, -2.25], [-9.002, 6.213, 0.0], [-11.252, 1.58, 0.0], [-4.501, 6.213, 0.0], [-6.751, 1.58, 0.0], [0.0, 6.213, 0.0], [-2.25, 1.58, 0.0], [-9.002, 4.744, 2.25], [-11.252, 3.273, 2.25], [-4.501, 4.744, 2.25], [-6.751, 3.273, 2.25], [0.0, 4.744, 2.25], [-2.25, 3.273, 2.25], [-9.002, 6.213, 4.5], [-11.252, 1.58, 4.5], [-4.501, 6.213, 4.5], [-6.751, 1.58, 4.5], [0.0, 6.213, 4.5], [-2.25, 1.58, 4.5], [-8.984, 4.719, 6.71], [-11.251, 3.278, 6.756], [-4.512, 4.716, 6.719], [-6.752, 3.222, 6.813], [-0.012, 4.712, 6.704], [-2.254, 3.252, 6.768], [-4.537, 6.251, 8.892], [-8.968, 6.264, 8.89], [-11.29, 1.506, 8.945], [-0.02, 6.115, 8.974], [-2.243, 1.542, 9.011], [-6.747, 1.662, 9.191], [-9.07, 4.811, 11.083], [-4.505, 4.87, 11.18], [-2.24, 3.275, 11.218], [-11.186, 3.22, 11.136], [-13.451, 4.615, 11.164], [-6.798, 3.399, 11.544], [-5.474, 0.729, 12.543], [-9.898, 5.62, 13.483], [-3.317, 5.395, 13.661], [-3.278, 2.206, 13.722], [-10.12, 2.189, 13.677], [-0.463, 5.446, 14.035], [-7.264, 2.258, 14.118], [-7.104, 5.279, 14.215], [-0.459, 2.154, 14.19], [-11.884, 3.884, 15.103], [-4.998, 3.764, 15.362], [-11.827, 0.574, 15.216], [-5.089, 0.615, 15.438], [-8.999, 0.567, 15.92], [-2.298, 0.601, 15.997], [-9.118, 3.838, 15.856], [-2.2, 3.857, 15.936], [-6.89, 5.27, 17.142], [-0.119, 5.417, 17.098], [-6.86, 2.168, 17.247], [-0.114, 2.143, 17.321], [-10.836, 5.344, 17.724], [-4.057, 5.366, 17.839], [-10.79, 2.196, 17.536], [-4.012, 2.232, 17.714], [-8.684, 0.612, 18.872], [-1.916, 0.638, 18.99], [-8.683, 3.748, 18.875], [-1.897, 3.802, 18.915], [-5.897, 0.608, 19.608], [-12.598, 0.622, 19.615], [-5.889, 3.756, 19.621], [-12.591, 3.764, 19.542], [-3.752, 5.432, 20.858], [-10.46, 5.34, 20.722], [-3.705, 2.211, 20.923], [-10.395, 2.192, 20.845], [-7.642, 5.31, 21.312], [-0.873, 5.269, 21.32], [-7.573, 2.113, 21.427], [-0.863, 2.241, 21.344], [-5.433, 0.685, 22.72], [-12.291, 0.666, 22.559], [-5.532, 3.79, 22.632], [-12.187, 3.74, 22.533], [-2.586, 0.722, 23.232], [-9.536, 0.592, 23.097], [-2.695, 3.858, 23.16], [-9.368, 3.696, 23.118]]}}], "notes_on_the_results": {"notes": ["at electron barriers under 0.14 eV the Fermi level is inside r²SCAN's own conduction band, whose electrons may hold the barrier up"]}, "run_times": ["structure search with the learned potential PET-MAD, 3 runs (116 to 200 atoms): 567 to 847 s each on 16 vCPUs (AMD EPYC).", "r²SCAN relaxation in our DFT code (200 atoms): 213 s on 60 vCPUs (AMD EPYC).", "r²SCAN single point in our DFT code (200 atoms): 756 s on 60 vCPUs (AMD EPYC).", "r²SCAN relaxation in our DFT code, 2 runs (116 to 129 atoms): 170 to 249 s each on 16 vCPUs (Intel Xeon).", "r²SCAN single point in our DFT code, 2 runs (116 to 129 atoms): 135 to 271 s each on 16 vCPUs (AMD EPYC, Intel Xeon)."]}